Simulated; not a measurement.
{"formula": "Na2Ba2B10O17(OH)2", "space_group": "C2", "property": "elastic stiffness", "method": {"name": "r²SCAN, from the stresses under strains of about 1% with the atoms relaxed, at 0 K", "program": "dft", "known_error": "In our tests of r²SCAN on semiconductors and insulators without moments, the bulk modulus was typically 6% from the measured one (167 crystals), and the shear modulus 4%, mostly too high (57)."}, "notes": ["The constants are the independent ones, in Voigt's notation, with x along a and y in the plane of a and b.", "The first three moduli are a polycrystal's, as Hill's means of Reuss's and Voigt's bounds, and they give the sound speeds and the Debye temperature. The hydrostatic bulk modulus is a single crystal's, in the limit of zero pressure. The minimum conductivity is Cahill's estimate of what vibrations alone would carry in the same solid fully disordered, at high temperature, and isn't the crystal's.", "An elastically stable crystal can still have unstable vibrations.", "The remaining notes are on the crystal's structure and ground state.", "The gap in r²SCAN is typically 20 to 30% too narrow, by our tests."], "caution": "Some of these results are doubtful; see the notes after them.", "structure": {"cell": {"a": 11.452, "b": 6.678, "c": 9.339, "beta": 93.68}, "sites": [["Na", "2a", 0, -0.0026, 0], ["Na", "2a", 0, 0.4821, 0], ["Ba", "4c", 0.1685, 0.1899, 0.3934], ["H", "4c", 0.2119, 0.8559, 0.828], ["B", "4c", 0.0325, 0.5194, 0.6735], ["B", "4c", 0.0521, 0.8854, 0.6365], ["B", "4c", 0.1173, 0.7515, 0.23], ["B", "4c", 0.1637, 0.2086, 0.7245], ["B", "4c", 0.2485, 0.2507, 0.9721], ["O", "2b", 0, 0.9582, 0.5], ["O", "4c", 0.0295, 0.9024, 0.2491], ["O", "4c", 0.066, 0.3236, 0.6517], ["O", "4c", 0.069, 0.5475, 0.2591], ["O", "4c", 0.0942, 0.6741, 0.6232], ["O", "4c", 0.1404, 0.7506, 0.0718], ["O", "4c", 0.1501, 0.2236, 0.8834], ["O", "4c", 0.1588, 0.001, 0.6759], ["O", "4c", 0.2257, 0.7962, 0.3131], ["O", "4c", 0.2285, 0.2788, 0.1146]], "relaxed_in": "r²SCAN", "starting_structure": "a measured one from the Crystallography Open Database"}, "values": {"bulk_modulus_GPa": 87.1, "shear_modulus_GPa": 41.0, "young_modulus_GPa": 106, "poisson_ratio": 0.3, "elastically_stable": true, "elastic_constants_GPa": {"C11": 180, "C12": 44.2, "C13": 53.4, "C22": 186, "C23": 41.0, "C33": 146, "C44": 10.4, "C55": 59.5, "C66": 63.6, "C15": -13.5, "C25": -0.6, "C35": -2.8, "C46": -3.6}, "density_g_per_cm3": 3.42, "hydrostatic_bulk_modulus_GPa": 86.4, "bulk_modulus_bounds_GPa": [86.4, 87.7], "shear_modulus_bounds_GPa": [30.5, 51.6], "universal_anisotropy_index": 3.5, "bulk_over_shear_modulus": 2.12, "young_moduli_along_x_y_z_GPa": [153, 169, 126], "linear_compressibilities_along_x_y_z_per_TPa": [3.39, 3.56, 4.62], "longitudinal_sound_speed_km_per_s": 6.43, "transverse_sound_speed_km_per_s": 3.46, "mean_sound_speed_km_per_s": 3.86, "debye_temperature_K": 531, "minimum_lattice_thermal_conductivity_W_per_m_K": 1.6}, "ground_state": {"method": "r²SCAN", "program": "dft", "energy_above_hull_meV_per_atom": 0, "magnetic_order": "none"}, "notes_on_the_results": {"notes": ["The crystal is so anisotropic that its polycrystal's shear modulus, and what follows from that, is only a rough guide."]}, "run_times": {"this_property": ["r²SCAN relaxation in a fixed cell for the elastic constants, 9 runs (35 atoms, 63 k-points): from 26 s (3 steps) to 62 s (7 steps) on 16 vCPUs (AMD EPYC), summing to 6.9 min."]}}